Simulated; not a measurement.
{"series": "Core levels after adsorption of the hydrides of C, N, O and F on Si(100)-(2×1), with one OH and one H on each dimer, and every OH on the same side of the row", "what_changes": "the element", "about": "These values are gathered from the members' own records, and the series may have further members that aren't given here. A pair of members is compared in the methods that have both. The methods disagree on it if two put it in opposite orders, each by more than any stated margin, and it's otherwise too close to tell if one is within that margin. Signs are counted likewise. A percentage is null where the mean size is within the margin. Agreement between methods doesn't show that they're right.", "quantities": [{"quantity": "shift of the named atom's line from the free molecule's, in eV", "methods_and_checks": ["Plane-wave PAW DFT in VASP 6.6.1, as the difference of total energies with and without a core hole, corrected on a surface for the hole's periodic images. Each functional takes the same structure, which r²SCAN+rVV10 in our DFT code relaxed, mostly from a learned potential's proposal. Each element's binding energies are tied to one measured line, so the functionals' agreement on their size shows little, and it's their changes between members that test them. The runs have a frozen core, and on our test molecules r²SCAN's 2p shifts of Al, Si, P and S were on average 6 to 7% larger than all-electron PySCF's, by up to 0.6 eV, and some metals' were off by as large a share or more. A small shift whose initial- and final-state parts nearly cancel can be off by a larger one. A member with unlike atoms of an element gives the sort that its note names. Unless the quantity names an element, that atom can be of another element from one member to the next, as the one that binds comes first. Outside metals each face has its own zero, its vacuum level, so a change of binding energy between faces includes that of their potentials, and spectra wouldn't show it as it stands. Members can differ in their site and coverage, and their own records have the known errors."], "members": [{"member": "NH3", "note": "1s of N in NH3 (which has no bond to the surface), bonded to 3 H; counted from free NH3's N bonded to 3 H", "r²SCAN": -1.33, "HSE06": -1.32, "PBEsol": -1.4}, {"member": "HF", "note": "1s of F in HF (which has no bond to the surface), bonded to H; counted from free HF's F bonded to H", "r²SCAN": -3.4, "HSE06": -3.44, "PBEsol": -3.47}], "agreement": {"margin": 0.1, "all methods": {"on_each_member's_sign": {"agree": 2, "disagree": 0}, "on_each_pair's_order": {"agree": 1, "disagree": 0}}, "HSE06 against r²SCAN": {"on_each_member's_sign": {"agree": 2, "disagree": 0}, "on_each_pair's_order": {"agree": 1, "disagree": 0}, "mean_difference": -0.015, "mean_absolute_difference_as_percent_of_the_mean_size": 1.1, "mean_absolute_difference_in_changes_between_members_as_percent_of_their_mean_size": 2.4}, "PBEsol against r²SCAN": {"on_each_member's_sign": {"agree": 2, "disagree": 0}, "on_each_pair's_order": {"agree": 1, "disagree": 0}, "mean_difference": -0.07, "mean_absolute_difference_as_percent_of_the_mean_size": 3.0, "mean_absolute_difference_in_changes_between_members_as_percent_of_their_mean_size": 0.0}}}]}